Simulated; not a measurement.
{"formula": "Hf2PdAl", "space_group": "P4/nmm", "property": "electric field gradients and quadrupole couplings", "method": {"name": "r²SCAN", "program": "our DFT code", "known_error": "In our tests on 74 crystals, 83 quadrupole couplings of various elements lay typically 10% from the measured ones, and within 25% four times in five, though small ones can be far off."}, "notes": ["The gradients are for atoms at rest. Vzz is the tensor's principal value of largest size. A coupling is the size of eQVzz/h, for the isotope's tabulated quadrupole moment Q (Stone, IAEA, INDC(NDS)-0833, 2021). A site's number counts its element's sites in the structure's order.", "Spin–orbit coupling is left out, which can move the gradients at and beside Hf. In our tests it moved some heavy elements' by next to nothing, and Bi's in Bi₂Se₃ by over half.", "The gradient at Pd is what is left of large parts that cancel. In our repeats of gradients over 0.3 × 10²¹ V/m² that passed our other checks, our DFT code's and VASP's sizes differed by over a quarter at 3 of 36 sites of Pd and 12 of 55 of Pt."], "caution": "Some of these results are doubtful; see the notes after them.", "structure": {"origin_choice": 2, "cell": {"a": 4.331, "c": 7.861}, "sites": [["Hf", "2a", 0.75, 0.25, 0], ["Hf", "2c", 0.25, 0.25, 0.2851], ["Pd", "2b", 0.75, 0.25, 0.5], ["Al", "2c", 0.25, 0.25, 0.7219]], "relaxed_in": "r²SCAN", "starting_structure": "a calculated one from the Alexandria database"}, "values": {"sites": {"Hf1": {"Vzz_1e21_V_per_m2": 4.9, "asymmetry": 0.0, "isotope": "177Hf", "quadrupole_coupling_size_MHz": 400, "highest_NQR_line_MHz": 85.6}, "Hf2": {"Vzz_1e21_V_per_m2": -10.9, "asymmetry": 0.0, "isotope": "177Hf", "quadrupole_coupling_size_MHz": 891, "highest_NQR_line_MHz": 191}, "Pd": {"Vzz_1e21_V_per_m2": 1.85, "asymmetry": 0.0, "isotope": "105Pd", "quadrupole_coupling_size_MHz": 29.6, "highest_NQR_line_MHz": 8.87}, "Al": {"Vzz_1e21_V_per_m2": 0.89, "asymmetry": 0.0, "Vzz_axis": "along c", "isotope": "27Al", "quadrupole_coupling_size_MHz": 3.17, "highest_NQR_line_MHz": 0.952}}}, "ground_state": {"method": "r²SCAN", "program": "our DFT code", "energy_above_hull_meV_per_atom": 77, "magnetic_order": "none"}, "notes_on_the_results": {"notes": ["By Löwdin's projections, Al's p orbital along the axis of Vzz holds 0.83 electrons, and the two across it 0.86 each on average. These counts move charge from anions to cations, so they compare only between sites with like neighbours, and to about 0.03 electron. In our tests an imbalance of under 0.2 electron followed the gradient poorly.", "At Hf1, Hf2 and Pd, a coarser mesh of k-points may change the gradient by up to a quarter, or by 0.04 × 10²¹ V/m² where it is small."]}, "run_times": {"this_property": ["Our DFT code, r²SCAN single point with electric field gradients (8 atoms, 2,700 k-points): 19 s on 16 vCPUs (AMD EPYC).", "Our DFT code, r²SCAN single point with electric field gradients (8 atoms, 1,280 k-points): 22 s on 4 vCPUs (AMD EPYC).", "Our DFT code, r²SCAN single point (8 atoms, 576 k-points): 17 s on 4 vCPUs (AMD EPYC).", "Together these used 7.7 vCPU-minutes."]}}